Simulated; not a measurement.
{"series": "On bare monoclinic ZrO₂(-111), one Zr atom takes 4 of an anionic ligand", "what_changes": "the ligand", "about": "These values are gathered from the members' own records, and the series may have further members that aren't given here. A pair of members is compared in the methods that have both. The methods disagree on it if two put it in opposite orders, each by more than any stated margin, and it's otherwise too close to tell if one is within that margin. Signs are counted likewise. A percentage is null where the mean size is within the margin. Agreement between methods doesn't show that they're right.", "quantities": [{"quantity": "the energy to take up the last ligand from its acid, in eV", "methods_and_checks": ["A model of a step in thermal atomic layer etching. Materials and reagents are varied systematically, so this pair needn't be a known or workable etch. Each value is the energy of its equation's right side less the left, so a large positive one is a very unfavourable step. What isn't in square brackets is a gas. Each gas is the one written molecule, though some would condense or form dimers, as those of Al and Ga do strongly. Plane-wave PAW DFT, with no zero-point terms. Learned potentials proposed the structures, r²SCAN+rVV10 converged them, and any other method is a single point on those. RPBE has no dispersion term, so can put a state that dispersion binds, as it does a large adsorbed molecule, far too high. This sort missed our check against whether acetylacetone etches oxide powders continuously, a little or not at all, which tests only an order. Over 9 cases, the energy of an atom's whole removal from one flat face in r²SCAN+rVV10 put 7 of 20 like pairs (35%) in the measured order, where the mark was 75% and chance gives 50%. So these energies alone don't tell which oxides an acid etches. No other acid was tested. Split afterwards, 4 of 6 pairs of one valence were right, but only 3 of the other 14. The likely reason is that these energies lack the entropy of the gas that is used up, and so favour a metal that takes more ligands. With two or more ligands on the atom, one search alone can miss a far lower form. "], "members": [{"member": "CF₃COO", "note": "[Zr with 3 CF₃COO, 3 H] + CF₃COOH → [Zr with 4 CF₃COO, 4 H]. With 3 CF₃COO, 1 of the surface's own O has changed site. That state's energy includes this, on which the methods can differ much. With 3 CF₃COO, a ligand is mainly bonded to a neighbouring Zr atom. With 4 CF₃COO, 1 of the surface's own O has changed site. That state's energy includes this, on which the methods can differ much. With 4 CF₃COO, a ligand is mainly bonded to a neighbouring Zr atom. By a learned potential, the surface with 4 CF₃COO on its Zr atom and 4 H on its O atoms is metastable by about 1.1 eV.", "r²SCAN+rVV10": -1.26, "HSE06-D3(BJ)": -1.09, "rev-vdW-DF2": -0.91, "RPBE": 0.41, "ωB97M-V": -1.32}, {"member": "CH₃COO", "note": "[Zr with 3 CH₃COO, 3 H] + CH₃COOH → [Zr with 4 CH₃COO, 4 H]. With 3 CH₃COO, 1 of the surface's own O has changed site. That state's energy includes this, on which the methods can differ much. With 3 CH₃COO, a ligand is mainly bonded to a neighbouring Zr atom. With 4 CH₃COO, 1 of the surface's own O has changed site. That state's energy includes this, on which the methods can differ much. By a learned potential, the surface with 4 CH₃COO on its Zr atom and 4 H on its O atoms is metastable by about 1.0 eV.", "r²SCAN+rVV10": -0.95, "HSE06-D3(BJ)": -0.87, "rev-vdW-DF2": -0.67, "RPBE": 0.44, "ωB97M-V": -1.06}, {"member": "HCOO", "note": "[Zr with 3 HCOO, 3 H] + HCOOH → [Zr with 4 HCOO, 4 H]. With 3 HCOO, 1 of the surface's own O has changed site. That state's energy includes this, on which the methods can differ much. With 3 HCOO, a ligand is mainly bonded to a neighbouring Zr atom. With 4 HCOO, 1 of the surface's own O has changed site. That state's energy includes this, on which the methods can differ much. By a learned potential, the surface with 4 HCOO on its Zr atom and 4 H on its O atoms is metastable by about 1.3 eV.", "r²SCAN+rVV10": -1.11, "HSE06-D3(BJ)": -1.07, "rev-vdW-DF2": -0.94, "RPBE": -0.17, "ωB97M-V": -1.1}, {"member": "OCH₃", "note": "[Zr with 3 OCH₃, 3 H] + CH₃OH → [Zr with 4 OCH₃, 4 H]. With 3 OCH₃, 2 of the surface's own O have changed site. That state's energy includes this, on which the methods can differ much. With 4 OCH₃, 2 of the surface's own O have changed site. That state's energy includes this, on which the methods can differ much. By a learned potential, the surface with 4 OCH₃ on its Zr atom and 4 H on its O atoms is metastable by about 0.6 eV.", "r²SCAN+rVV10": -0.88, "HSE06-D3(BJ)": -0.85, "rev-vdW-DF2": -0.73, "ωB97M-V": -0.86}, {"member": "OiPr", "note": "[Zr with 3 OiPr, 3 H] + iPrOH → [Zr with 4 OiPr, 4 H]. With 3 OiPr, 2 of the surface's own O have changed site. That state's energy includes this, on which the methods can differ much. With 3 OiPr, a ligand is mainly bonded to a neighbouring Zr atom. With 4 OiPr, the Zr atom has moved 2.4 Å from its site, and is already partly removed. OiPr is isopropoxide. By a learned potential, the surface with 3 OiPr on its Zr atom and 3 H on its O atoms is metastable by about 0.6 eV. Its own record lists a doubt.", "r²SCAN+rVV10": -0.73, "HSE06-D3(BJ)": -0.73, "rev-vdW-DF2": -0.83, "ωB97M-V": -0.59}, {"member": "SCH₃", "note": "[Zr with 3 SCH₃, 3 H] + CH₃SH → [Zr with 4 SCH₃, 4 H]. With 3 SCH₃, 2 of the surface's own O have changed site. That state's energy includes this, on which the methods can differ much. With 4 SCH₃, 1 of the surface's own O has changed site. That state's energy includes this, on which the methods can differ much. With 4 SCH₃, the Zr atom has moved 2.2 Å from its site, and is already partly removed. By a learned potential, the surface with 3 SCH₃ on its Zr atom and 3 H on its O atoms is metastable by about 0.8 eV.", "r²SCAN+rVV10": -0.59, "HSE06-D3(BJ)": -0.6, "rev-vdW-DF2": -0.58, "RPBE": -0.71, "ωB97M-V": -0.48}, {"member": "acac", "note": "[Zr with 3 acac, 3 H] + Hacac → [Zr with 4 acac, 4 H]. With 3 acac, 1 proton lies under the surface, and no way there was calculated. So that state's energy isn't that of binding on top. With 4 acac, 1 proton lies under the surface, and no way there was calculated. So that state's energy isn't that of binding on top. With 4 acac, the Zr atom has moved 4.2 Å from its site, and is already partly removed. acac is acetylacetonate. By a learned potential, the surface with 3 acac on its Zr atom and 3 H on its O atoms is metastable by about 1.4 eV. Its own record lists a doubt.", "r²SCAN+rVV10": -1.12, "HSE06-D3(BJ)": -1.2, "rev-vdW-DF2": -0.97, "ωB97M-V": -1.27}, {"member": "hfac", "note": "One of its states wasn't found as a sound minimum, though it may have one."}, {"member": "tfac", "note": "[Zr with 3 tfac, 3 H] + Htfac → [Zr with 4 tfac, 4 H]. With 3 tfac, 1 proton lies under the surface, and no way there was calculated. So that state's energy isn't that of binding on top. With 4 tfac, 1 proton lies under the surface, and no way there was calculated. So that state's energy isn't that of binding on top. With 4 tfac, the Zr atom has moved 4.2 Å from its site, and is already partly removed. tfac is trifluoroacetylacetonate. By a learned potential, the surface with 3 tfac on its Zr atom and 3 H on its O atoms is metastable by about 2.1 eV. Its own record lists a doubt.", "r²SCAN+rVV10": -1.37, "HSE06-D3(BJ)": -1.37, "rev-vdW-DF2": -1.21, "ωB97M-V": -1.57}]}, {"quantity": "the energy for the atom to leave with its ligands, in eV", "methods_and_checks": ["A model of a step in thermal atomic layer etching. Materials and reagents are varied systematically, so this pair needn't be a known or workable etch. Each value is the energy of its equation's right side less the left, so a large positive one is a very unfavourable step. What isn't in square brackets is a gas. Each gas is the one written molecule, though some would condense or form dimers, as those of Al and Ga do strongly. Plane-wave PAW DFT, with no zero-point terms. Learned potentials proposed the structures, r²SCAN+rVV10 converged them, and any other method is a single point on those. RPBE has no dispersion term, so can put a state that dispersion binds, as it does a large adsorbed molecule, far too high. This sort missed our check against whether acetylacetone etches oxide powders continuously, a little or not at all, which tests only an order. Over 9 cases, the energy of an atom's whole removal from one flat face in r²SCAN+rVV10 put 7 of 20 like pairs (35%) in the measured order, where the mark was 75% and chance gives 50%. So these energies alone don't tell which oxides an acid etches. No other acid was tested. Split afterwards, 4 of 6 pairs of one valence were right, but only 3 of the other 14. The likely reason is that these energies lack the entropy of the gas that is used up, and so favour a metal that takes more ligands. With two or more ligands on the atom, one search alone can miss a far lower form. "], "members": [{"member": "CF₃COO", "note": "[Zr with 4 CF₃COO, 4 H] → [vacancy, 4 H] + Zr(CF₃COO)₄. With 4 CF₃COO, 1 of the surface's own O has changed site. That state's energy includes this, on which the methods can differ much. With 4 CF₃COO, a ligand is mainly bonded to a neighbouring Zr atom. By a learned potential, the surface with 4 CF₃COO on its Zr atom and 4 H on its O atoms is metastable by about 1.1 eV.", "r²SCAN+rVV10": 6.69, "HSE06-D3(BJ)": 6.68, "rev-vdW-DF2": 5.58, "RPBE": 1.24, "ωB97M-V": 7.22}, {"member": "CH₃COO", "note": "[Zr with 4 CH₃COO, 4 H] → [vacancy, 4 H] + Zr(CH₃COO)₄. With 4 CH₃COO, 1 of the surface's own O has changed site. That state's energy includes this, on which the methods can differ much. By a learned potential, the surface with 4 CH₃COO on its Zr atom and 4 H on its O atoms is metastable by about 1.0 eV.", "r²SCAN+rVV10": 5.69, "HSE06-D3(BJ)": 5.94, "rev-vdW-DF2": 4.8, "RPBE": 0.85, "ωB97M-V": 6.24}, {"member": "HCOO", "note": "[Zr with 4 HCOO, 4 H] → [vacancy, 4 H] + Zr(HCOO)₄. With 4 HCOO, 1 of the surface's own O has changed site. That state's energy includes this, on which the methods can differ much. By a learned potential, the surface with 4 HCOO on its Zr atom and 4 H on its O atoms is metastable by about 1.3 eV.", "r²SCAN+rVV10": 5.89, "HSE06-D3(BJ)": 6.1, "rev-vdW-DF2": 5.1, "RPBE": 1.81, "ωB97M-V": 6.31}, {"member": "OCH₃", "note": "[Zr with 4 OCH₃, 4 H] → [vacancy, 4 H] + Zr(OCH₃)₄. With 4 OCH₃, 2 of the surface's own O have changed site. That state's energy includes this, on which the methods can differ much. By a learned potential, the surface with 4 OCH₃ on its Zr atom and 4 H on its O atoms is metastable by about 0.6 eV.", "r²SCAN+rVV10": 4.71, "HSE06-D3(BJ)": 4.68, "rev-vdW-DF2": 3.84, "ωB97M-V": 4.92}, {"member": "OiPr", "note": "[Zr with 4 OiPr, 4 H] → [vacancy, 4 H] + Zr(OiPr)₄. With 4 OiPr, the Zr atom has moved 2.4 Å from its site, and is already partly removed. By a learned potential, the surface with 4 OiPr on its Zr atom and 4 H on its O atoms is metastable by about 0.4 eV. Its own record lists a doubt.", "r²SCAN+rVV10": 4.45, "HSE06-D3(BJ)": 4.59, "rev-vdW-DF2": 3.73, "RPBE": 0.17, "ωB97M-V": 4.69}, {"member": "SCH₃", "note": "[Zr with 4 SCH₃, 4 H] → [vacancy, 4 H] + Zr(SCH₃)₄. With 4 SCH₃, 1 of the surface's own O has changed site. That state's energy includes this, on which the methods can differ much. With 4 SCH₃, the Zr atom has moved 2.2 Å from its site, and is already partly removed. By a learned potential, the surface with 4 SCH₃ on its Zr atom and 4 H on its O atoms is metastable by about 0.5 eV.", "r²SCAN+rVV10": 5.02, "HSE06-D3(BJ)": 5.59, "rev-vdW-DF2": 4.43, "RPBE": 1.69, "ωB97M-V": 5.41}, {"member": "acac", "note": "[Zr with 4 acac, 4 H] → [vacancy, 4 H] + Zr(acac)₄. With 4 acac, 1 proton lies under the surface, and no way there was calculated. So that state's energy isn't that of binding on top. With 4 acac, the Zr atom has moved 4.2 Å from its site, and is already partly removed. By a learned potential, the surface with 4 acac on its Zr atom and 4 H on its O atoms is metastable by about 0.8 eV. Its own record lists a doubt.", "r²SCAN+rVV10": 4.2, "HSE06-D3(BJ)": 4.7, "rev-vdW-DF2": 3.5, "RPBE": -0.6, "ωB97M-V": 4.64}, {"member": "hfac", "note": "One of its states wasn't found as a sound minimum, though it may have one."}, {"member": "tfac", "note": "[Zr with 4 tfac, 4 H] → [vacancy, 4 H] + Zr(tfac)₄. With 4 tfac, 1 proton lies under the surface, and no way there was calculated. So that state's energy isn't that of binding on top. With 4 tfac, the Zr atom has moved 4.2 Å from its site, and is already partly removed. Its own record lists a doubt.", "r²SCAN+rVV10": 4.32, "HSE06-D3(BJ)": 4.6, "rev-vdW-DF2": 3.5, "RPBE": -0.89, "ωB97M-V": 4.75}]}, {"quantity": "the energy of the whole removal from this site, in eV", "methods_and_checks": ["A model of a step in thermal atomic layer etching. Materials and reagents are varied systematically, so this pair needn't be a known or workable etch. Each value is the energy of its equation's right side less the left, so a large positive one is a very unfavourable step. What isn't in square brackets is a gas. Each gas is the one written molecule, though some would condense or form dimers, as those of Al and Ga do strongly. Plane-wave PAW DFT, with no zero-point terms. Learned potentials proposed the structures, r²SCAN+rVV10 converged them, and any other method is a single point on those. RPBE has no dispersion term, so can put a state that dispersion binds, as it does a large adsorbed molecule, far too high. This sort missed our check against whether acetylacetone etches oxide powders continuously, a little or not at all, which tests only an order. Over 9 cases, the energy of an atom's whole removal from one flat face in r²SCAN+rVV10 put 7 of 20 like pairs (35%) in the measured order, where the mark was 75% and chance gives 50%. So these energies alone don't tell which oxides an acid etches. No other acid was tested. Split afterwards, 4 of 6 pairs of one valence were right, but only 3 of the other 14. The likely reason is that these energies lack the entropy of the gas that is used up, and so favour a metal that takes more ligands. With two or more ligands on the atom, one search alone can miss a far lower form. "], "members": [{"member": "CF₃COO", "note": "[surface] + 4 CF₃COOH → [vacancy, 4 H] + Zr(CF₃COO)₄.", "r²SCAN+rVV10": -1.72, "HSE06-D3(BJ)": -1.16, "rev-vdW-DF2": -1.4, "RPBE": -0.92, "ωB97M-V": -1.56}, {"member": "CH₃COO", "note": "[surface] + 4 CH₃COOH → [vacancy, 4 H] + Zr(CH₃COO)₄.", "r²SCAN+rVV10": -2.1, "HSE06-D3(BJ)": -1.54, "rev-vdW-DF2": -1.77, "RPBE": -1.24, "ωB97M-V": -1.95}, {"member": "HCOO", "note": "[surface] + 4 HCOOH → [vacancy, 4 H] + Zr(HCOO)₄.", "r²SCAN+rVV10": -1.74, "HSE06-D3(BJ)": -1.16, "rev-vdW-DF2": -1.39, "RPBE": -0.93, "ωB97M-V": -1.59}, {"member": "OCH₃", "note": "[surface] + 4 CH₃OH → [vacancy, 4 H] + Zr(OCH₃)₄.", "r²SCAN+rVV10": -0.54, "HSE06-D3(BJ)": -0.31, "rev-vdW-DF2": -0.61, "RPBE": -0.65, "ωB97M-V": -0.44}, {"member": "OiPr", "note": "[surface] + 4 iPrOH → [vacancy, 4 H] + Zr(OiPr)₄. Its own record lists a doubt.", "r²SCAN+rVV10": -0.64, "HSE06-D3(BJ)": -0.48, "rev-vdW-DF2": -0.71, "RPBE": -0.56, "ωB97M-V": -0.57}, {"member": "SCH₃", "note": "[surface] + 4 CH₃SH → [vacancy, 4 H] + Zr(SCH₃)₄.", "r²SCAN+rVV10": 1.09, "HSE06-D3(BJ)": 1.19, "rev-vdW-DF2": 1.14, "RPBE": 1.23, "ωB97M-V": 1.51}, {"member": "acac", "note": "[surface] + 4 Hacac → [vacancy, 4 H] + Zr(acac)₄. Its own record lists a doubt.", "r²SCAN+rVV10": -2.4, "HSE06-D3(BJ)": -1.87, "rev-vdW-DF2": -1.99, "RPBE": -0.8, "ωB97M-V": -2.54}, {"member": "hfac", "note": "[surface] + 4 Hhfac → [vacancy, 4 H] + Zr(hfac)₄.", "r²SCAN+rVV10": -3.08, "HSE06-D3(BJ)": -2.45, "rev-vdW-DF2": -2.63, "RPBE": -1.37, "ωB97M-V": -3.07}, {"member": "tfac", "note": "[surface] + 4 Htfac → [vacancy, 4 H] + Zr(tfac)₄. Its own record lists a doubt.", "r²SCAN+rVV10": -2.75, "HSE06-D3(BJ)": -2.18, "rev-vdW-DF2": -2.3, "RPBE": -1.03, "ωB97M-V": -2.9}], "agreement": {"margin": 0.03, "all methods but RPBE": {"on_each_member's_sign": {"agree": 9, "disagree": 0}, "on_each_pair's_order": {"agree": 35, "disagree": 0, "too_close_to_tell": 1}}, "all methods": {"on_each_member's_sign": {"agree": 9, "disagree": 0}, "on_each_pair's_order": {"agree": 30, "disagree": 5, "too_close_to_tell": 1}}, "HSE06-D3(BJ) against r²SCAN+rVV10": {"on_each_member's_sign": {"agree": 9, "disagree": 0}, "on_each_pair's_order": {"agree": 35, "disagree": 0, "too_close_to_tell": 1}, "mean_difference": 0.436, "mean_absolute_difference_as_percent_of_the_mean_size": 24.4, "mean_absolute_difference_in_changes_between_members_as_percent_of_their_mean_size": 15.0}, "rev-vdW-DF2 against r²SCAN+rVV10": {"on_each_member's_sign": {"agree": 9, "disagree": 0}, "on_each_pair's_order": {"agree": 35, "disagree": 0, "too_close_to_tell": 1}, "mean_difference": 0.247, "mean_absolute_difference_as_percent_of_the_mean_size": 15.6, "mean_absolute_difference_in_changes_between_members_as_percent_of_their_mean_size": 16.1}, "ωB97M-V against r²SCAN+rVV10": {"on_each_member's_sign": {"agree": 9, "disagree": 0}, "on_each_pair's_order": {"agree": 35, "disagree": 0, "too_close_to_tell": 1}, "mean_difference": 0.0856, "mean_absolute_difference_as_percent_of_the_mean_size": 8.4, "mean_absolute_difference_in_changes_between_members_as_percent_of_their_mean_size": 13.0}, "RPBE against r²SCAN+rVV10": {"on_each_member's_sign": {"agree": 9, "disagree": 0}, "on_each_pair's_order": {"agree": 30, "disagree": 5, "too_close_to_tell": 1}, "mean_difference": 0.846, "mean_absolute_difference_as_percent_of_the_mean_size": 48.8, "mean_absolute_difference_in_changes_between_members_as_percent_of_their_mean_size": 55.8}}}, {"quantity": "the energy of the whole removal from the bulk crystal, in eV", "methods_and_checks": ["A model of a step in thermal atomic layer etching. Materials and reagents are varied systematically, so this pair needn't be a known or workable etch. Each value is the energy of its equation's right side less the left, so a large positive one is a very unfavourable step. What isn't in square brackets is a gas. Each gas is the one written molecule, though some would condense or form dimers, as those of Al and Ga do strongly. Plane-wave PAW DFT, with no zero-point terms. Learned potentials proposed the structures, r²SCAN+rVV10 converged them, and any other method is a single point on those. RPBE has no dispersion term, so can put a state that dispersion binds, as it does a large adsorbed molecule, far too high. This sort missed our check against whether acetylacetone etches oxide powders continuously, a little or not at all, which tests only an order. Over 9 cases, the energy of an atom's whole removal from one flat face in r²SCAN+rVV10 put 7 of 20 like pairs (35%) in the measured order, where the mark was 75% and chance gives 50%. So these energies alone don't tell which oxides an acid etches. No other acid was tested. Split afterwards, 4 of 6 pairs of one valence were right, but only 3 of the other 14. The likely reason is that these energies lack the entropy of the gas that is used up, and so favour a metal that takes more ligands. With two or more ligands on the atom, one search alone can miss a far lower form. "], "members": [{"member": "CF₃COO", "note": "[Zr's share of the crystal] + 4 CF₃COOH → Zr(CF₃COO)₄ + 2 H₂O.", "r²SCAN+rVV10": 0.6, "HSE06-D3(BJ)": 1.06, "rev-vdW-DF2": 0.64, "RPBE": 0.3, "ωB97M-V": 0.76}, {"member": "CH₃COO", "note": "[Zr's share of the crystal] + 4 CH₃COOH → Zr(CH₃COO)₄ + 2 H₂O.", "r²SCAN+rVV10": 0.23, "HSE06-D3(BJ)": 0.67, "rev-vdW-DF2": 0.27, "RPBE": -0.02, "ωB97M-V": 0.37}, {"member": "HCOO", "note": "[Zr's share of the crystal] + 4 HCOOH → Zr(HCOO)₄ + 2 H₂O.", "r²SCAN+rVV10": 0.58, "HSE06-D3(BJ)": 1.06, "rev-vdW-DF2": 0.65, "RPBE": 0.29, "ωB97M-V": 0.73}, {"member": "OCH₃", "note": "[Zr's share of the crystal] + 4 CH₃OH → Zr(OCH₃)₄ + 2 H₂O.", "r²SCAN+rVV10": 1.79, "HSE06-D3(BJ)": 1.9, "rev-vdW-DF2": 1.43, "RPBE": 0.57, "ωB97M-V": 1.88}, {"member": "OiPr", "note": "[Zr's share of the crystal] + 4 iPrOH → Zr(OiPr)₄ + 2 H₂O. Its own record lists a doubt.", "r²SCAN+rVV10": 1.69, "HSE06-D3(BJ)": 1.74, "rev-vdW-DF2": 1.33, "RPBE": 0.66, "ωB97M-V": 1.75}, {"member": "SCH₃", "note": "[Zr's share of the crystal] + 4 CH₃SH → Zr(SCH₃)₄ + 2 H₂O.", "r²SCAN+rVV10": 3.42, "HSE06-D3(BJ)": 3.4, "rev-vdW-DF2": 3.18, "RPBE": 2.46, "ωB97M-V": 3.83}, {"member": "acac", "note": "[Zr's share of the crystal] + 4 Hacac → Zr(acac)₄ + 2 H₂O. Its own record lists a doubt.", "r²SCAN+rVV10": -0.08, "HSE06-D3(BJ)": 0.34, "rev-vdW-DF2": 0.05, "RPBE": 0.42, "ωB97M-V": -0.23}, {"member": "hfac", "note": "[Zr's share of the crystal] + 4 Hhfac → Zr(hfac)₄ + 2 H₂O.", "r²SCAN+rVV10": -0.75, "HSE06-D3(BJ)": -0.24, "rev-vdW-DF2": -0.59, "RPBE": -0.15, "ωB97M-V": -0.75}, {"member": "tfac", "note": "[Zr's share of the crystal] + 4 Htfac → Zr(tfac)₄ + 2 H₂O. Its own record lists a doubt.", "r²SCAN+rVV10": -0.42, "HSE06-D3(BJ)": 0.04, "rev-vdW-DF2": -0.26, "RPBE": 0.19, "ωB97M-V": -0.58}], "agreement": {"margin": 0.03, "all methods but RPBE": {"on_each_member's_sign": {"agree": 7, "disagree": 2}, "on_each_pair's_order": {"agree": 35, "disagree": 0, "too_close_to_tell": 1}}, "all methods": {"on_each_member's_sign": {"agree": 6, "disagree": 2, "too_close_to_tell": 1}, "on_each_pair's_order": {"agree": 30, "disagree": 5, "too_close_to_tell": 1}}, "HSE06-D3(BJ) against r²SCAN+rVV10": {"on_each_member's_sign": {"agree": 7, "disagree": 2}, "on_each_pair's_order": {"agree": 35, "disagree": 0, "too_close_to_tell": 1}, "mean_difference": 0.323, "mean_absolute_difference_as_percent_of_the_mean_size": 30.9, "mean_absolute_difference_in_changes_between_members_as_percent_of_their_mean_size": 15.2}, "rev-vdW-DF2 against r²SCAN+rVV10": {"on_each_member's_sign": {"agree": 8, "disagree": 1}, "on_each_pair's_order": {"agree": 35, "disagree": 0, "too_close_to_tell": 1}, "mean_difference": -0.04, "mean_absolute_difference_as_percent_of_the_mean_size": 16.3, "mean_absolute_difference_in_changes_between_members_as_percent_of_their_mean_size": 16.2}, "ωB97M-V against r²SCAN+rVV10": {"on_each_member's_sign": {"agree": 9, "disagree": 0}, "on_each_pair's_order": {"agree": 35, "disagree": 0, "too_close_to_tell": 1}, "mean_difference": 0.0778, "mean_absolute_difference_as_percent_of_the_mean_size": 13.8, "mean_absolute_difference_in_changes_between_members_as_percent_of_their_mean_size": 13.2}, "RPBE against r²SCAN+rVV10": {"on_each_member's_sign": {"agree": 6, "disagree": 2, "too_close_to_tell": 1}, "on_each_pair's_order": {"agree": 30, "disagree": 5, "too_close_to_tell": 1}, "mean_difference": -0.26, "mean_absolute_difference_as_percent_of_the_mean_size": 60.3, "mean_absolute_difference_in_changes_between_members_as_percent_of_their_mean_size": 55.8}}}]}